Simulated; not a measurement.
{"formula": "NaNpWO4(SO4)", "space_group": "C2", "property": "relaxed structure and formation energy", "method": {"name": "r²SCAN", "program": "dft", "known_error": "On compounds of Pa to Cm in our tests, with or without rVV10, it missed over 50 measured formation enthalpies by 0.07 to 0.08 eV per atom and 147 volumes by 2.2% on average."}, "notes": ["A learned potential took the relaxation's first steps, and DFT finished it. No distortion of lower symmetry was looked for, except any that an order of spins or orbitals brings, so the crystal may be unstable against one.", "The values with spin–orbit coupling rest on a further run, with no atom moved and the spins started along c. All the others leave it out. With Pa to Cm we haven't tested the coupling's effect on the formation energy against measurement, and it can differ much between functionals and between programs.", "The hull is built from a list of measured and predicted phases of these elements, in the same method. Most of those were relaxed by a learned potential and then loosely by DFT, which in a few left the potential's cell as it was.", "In our tests the cohesive energies of 22 transition metals missed by 0.4 eV per atom on average, and a compound carries its elements' errors in proportion.", "In our tests the cohesive energies of Th to Cm missed by up to 1 eV per atom.", "A label such as O1 counts that element's sites, in the structure's order.", "Our list of phases has no other structure of this formula, so none was compared.", "A partly filled 5f shell has several states in r²SCAN, and a calculation can end in one that is up to 0.1 eV per atom above the lowest, with another gap and another ranking of the magnetic orders. An order of the 5f electrons can distort a crystal far more here than it really does: in our tests it strained a cubic one by 3.5%.", "The moments on neptunium are the spins alone, without the orbital moment, which opposes the spin and is usually as large or larger. The real moments on neptunium, and their order, may be quite different, or they may vanish.", "Neptunium has no stable isotope, so this crystal is radioactive.", "Its gap is called direct or indirect in the zone of the magnetic cell, which is twice as large as the crystal's primitive cell and folds its bands. r²SCAN puts the filled 5f levels of neptunium too high and the empty ones too low, so the real gap may be much wider than r²SCAN's, as it was by 1.5 to 2 eV in our tests of three dioxides.", "With spin–orbit coupling a gap in r²SCAN is usually too narrow, so it needn't be nearer the real one than the gap without.", "r²SCAN can choose the wrong magnetic order, or give one to a crystal that really has none."], "caution": "Some of these results are doubtful; see the notes after them.", "values": {"formation_energy_eV_per_atom": -2.392, "energy_above_hull_meV_per_atom": 30, "cohesive_energy_eV_per_atom": 5.65, "band_gap_eV": 1.65, "gap_is_direct": true, "least_direct_gap_eV": 1.65, "density_g_per_cm3": 6.45, "volume_Å3_per_atom": 12.96, "magnetic_order": "antiferromagnetic", "kind_of_order_is_decided_in_this_method": false, "net_moment_μB_per_formula_unit": 0.0, "formation_energy_with_spin_orbit_eV_per_atom": -2.367, "band_gap_with_spin_orbit_eV": 1.41, "dimensions_of_bonding": 3, "is_polar": true, "nearest_neighbours_Å": {"S–O": 1.49, "W–O": 1.78, "Np–O": 2.39, "Na–O": 2.45}, "neighbours": {"Na": "8 O at 2.45 to 2.83 Å [NaO₈ triangular dodecahedron]", "Np": "8 O at 2.39 to 2.60 Å [NpO₈ triangular dodecahedron]", "W": "4 O (2 at 1.78 and 2 at 1.79 Å) [WO₄ tetrahedron, angles 108 to 114°]", "S": "4 O at 1.49 Å", "O1 and O4": "1 W at 1.78 to 1.79 Å, 1 Np at 2.39 to 2.43 Å and 1 Na at 2.45 to 2.51 Å", "O2 and O3": "1 S at 1.49 Å, 1 Na at 2.57 to 2.83 Å and 1 Np at 2.56 to 2.60 Å"}, "shortest_distances_of_other_pairs_Å": {"Na–W": 3.63, "Na–Np": 3.88, "Np–W": 3.89}, "lowest_mixture_of_other_formulas": [{"formula": "WO3", "space_group": "Pbcn", "share_of_atoms": 0.333, "formation_energy_eV_per_atom": -2.313, "structure_is_from": "the Materials Project"}, {"formula": "Na2SO4", "space_group": "Fddd", "share_of_atoms": 0.292, "formation_energy_eV_per_atom": -1.969, "structure_is_from": "the Materials Project"}, {"formula": "NpO(SO4)", "space_group": "C2/c", "share_of_atoms": 0.194, "formation_energy_eV_per_atom": -2.373, "structure_is_by_analogy": true}, {"formula": "NpO2", "space_group": "Fm-3m", "share_of_atoms": 0.167, "formation_energy_eV_per_atom": -3.689, "structure_is_from": "the Materials Project"}, {"formula": "S", "share_of_atoms": 0.014}], "energy_above_that_mixture_meV_per_atom": 30}, "structure": {"cell": {"a": 7.252, "b": 11.769, "c": 5.078, "beta": 134.12}, "sites": [["Na", "2a", 0, 0, 0], ["Np", "2b", 0, 0.2555, 0.5], ["W", "2a", 0, 0.5097, 0], ["S", "2b", 0, 0.7627, 0.5], ["O", "4c", 0.1257, 0.4252, 0.8649], ["O", "4c", 0.1303, 0.8332, 0.4268], ["O", "4c", 0.1978, 0.6918, 0.83], ["O", "4c", 0.2412, 0.0922, 0.6118]], "relaxed_in": "r²SCAN", "before_relaxation": {"source": "a calculated one from the Open Quantum Materials Database", "space_group": "I-4", "cell": {"a": 5.117, "c": 11.649}, "sites": [["Na", "2a", 0, 0, 0], ["Np", "2c", 0, 0.5, 0.25], ["W", "2b", 0, 0, 0.5], ["S", "2d", 0, 0.5, 0.75], ["O", "8g", 0.1354, 0.2631, 0.4169], ["O", "8g", 0.1352, 0.6997, 0.8221]]}}, "notes_on_the_results": {"notes": ["The crystal's relaxation began in space group I-4 with 12 atoms in the primitive cell, and didn't keep that symmetry.", "Through its 8 O, Na shares edges with 4 Np, and corners with 4 W and 4 S. Through its 8 O, Np shares edges with 4 Na, and corners with 4 W and 4 S. Through its 4 O, W shares corners with 4 Na and 4 Np. Through its 4 O, S shares corners with 4 Na and 4 Np.", "The formation energy is relative to bcc Na, α-Np, bcc W, orthorhombic S₈ and O₂ molecules.", "The magnetic order is undecided, since the lowest states are too close to rank with confidence.", "The gap depends on the order: in r²SCAN and on the same k-points, another state, with a net moment of 4.0 μB per formula unit, has a gap that is 0.17 eV narrower."]}, "run_times": {"relaxation_and_ground_state": ["The learned potential PET-OMat, first guess at the structure, which DFT may not use (12 atoms): 9 s on 4 vCPUs (AMD EPYC).", "r²SCAN single point, 8 runs (spin-polarised): from 64 s (12 atoms, 75 k-points, light settings) to 13 min (24 atoms, 32 k-points, light settings) on 4 vCPUs, summing to 29 min.", "r²SCAN single point, 3 runs (24 atoms, spin-polarised): from 3.0 min (36 k-points, light settings) to 12 min (128 k-points) on 16 vCPUs, summing to 21 min.", "r²SCAN relaxation, 2 runs (spin-polarised): 2.1 min (12 atoms, 128 k-points, 7 steps) and 7.2 min (24 atoms, 32 k-points, 8 steps) on 16 vCPUs (Intel Xeon).", "r²SCAN single point, with its SCF unconverged (24 atoms, 36 k-points, spin-polarised, light settings): 90 s on 16 vCPUs (Intel Xeon).", "r²SCAN relaxation, with its SCF unconverged (24 atoms, 32 k-points, spin-polarised): 97 s on 16 vCPUs (Intel Xeon).", "r²SCAN single point with band energies, 3 runs (24 atoms, spin-polarised): from 96 s (3×3×3 k-mesh, bands at 10 k-points) to 10 min (128 k-points, bands at 76 k-points) on 16 vCPUs, summing to 17 min.", "r²SCAN+SOC single point with band energies, 2 runs (24 atoms, 3×3×3 k-mesh): 9.7 min (bands at 10 k-points) and 50 min (with a search for the band edges over many further k-points) on 16 vCPUs.", "Together these used 31 vCPU-hours."]}}